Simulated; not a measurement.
{"formula": "LiAlSi2O6", "space_group": "C2/c", "property": "relaxed structure and ground state", "method": {"name": "vdW-DF3-opt2", "program": "VASP 6.6.1", "in_general": "The crystal is relaxed with density functional theory in VASP, a plane-wave PAW code, using vdW-DF3-opt2, a nonlocal van der Waals functional, with spin. DFT starts from a learned potential's guess (PET-MAD or PET-OMat) where that lies near the starting structure, and from the starting structure too where the guess goes far. A few collinear magnetic orders are tried wherever a moment survives, and the relaxation keeps the starting symmetry unless such an order lowers it. All this is at 0 K, for perfectly ordered crystals, without zero-point energy, spin–orbit coupling or a Hubbard U. VASP gives the energies, forces and stresses, and our own optimiser moves the atoms and the cell, with the stress corrected for the finite cutoff."}, "structure": {"cell": {"a": 9.548, "b": 8.4, "c": 5.244, "beta": 110.45}, "sites": [["Li", "4e", 0, 0.2262, 0.25], ["Al", "4e", 0, 0.5925, 0.25], ["Si", "8f", 0.2066, 0.094, 0.7413], ["O", "8f", 0.1086, 0.4163, 0.1424], ["O", "8f", 0.1358, 0.2688, 0.7013], ["O", "8f", 0.1433, 0.0183, 0.4329]], "relaxed_in": "vdW-DF3-opt2", "starting_structure": "a measured one from the Crystallography Open Database", "before_relaxation": {"space_group": "C2/c", "cell": {"a": 9.462, "b": 8.392, "c": 5.221, "beta": 110.18}, "sites": [["Li", "4e", 0, 0.2253, 0.25], ["Al", "4e", 0, 0.5933, 0.25], ["Si", "8f", 0.2059, 0.0935, 0.7441], ["O", "8f", 0.1097, 0.4177, 0.1406], ["O", "8f", 0.1353, 0.2671, 0.6995], ["O", "8f", 0.1434, 0.0133, 0.4417]]}}, "values": {"volume_Å3_per_atom": 9.85, "density_g_per_cm3": 3.14, "formation_energy_eV_per_atom": -2.956, "band_gap_eV": 5.52, "least_direct_gap_eV": 5.64, "magnetic_order": "none"}, "measured": ["Measured at 293 K: a = 9.462 Å, b = 8.392 Å, c = 5.221 Å and β = 110.18° (Acta Crystallographica B, 1999; COD 2003129). The relaxed volume is 1.3% larger. In the measured cell, the relaxed fractional coordinates put every atom within 0.07 Å of its measured place."], "notes_on_the_results": {"notes": ["Relaxed LiAlSi₂O₆: space group C2/c, 20 atoms in the primitive cell, 9.85 Å³ per atom, 3.14 g/cm³", "Neighbours: Li has 6 O (2 at 2.09, 2 at 2.22 and 2 at 2.29 Å). Al has 6 O (2 at 1.83, 2 at 1.96 and 2 at 2.00 Å) [AlO₆ octahedron, angles 79 to 101°]. Si has 4 O (1 at 1.60, 2 at 1.64 and 1 at 1.65 Å) [SiO₄ tetrahedron, angles 103 to 116°]. O1 has 1 Si at 1.65 Å, 2 Al at 1.96 and 2.00 Å and 1 Li at 2.09 Å. O2 has 1 Si at 1.60 Å, 1 Al at 1.83 Å (Si–O–Al 149°) and 1 Li at 2.29 Å. O3 has 2 Si at 1.64 Å (138° apart) and 1 Li at 2.22 Å. The shortest Li–Si distance is 2.87 Å, Li–Al 3.03 Å, Al–Al 3.05 Å, Si–Si 3.06 Å and Al–Si 3.12 Å.", "Formation energy: −2.956 eV per atom, from bcc Li (space group Im-3m), fcc Al (space group Fm-3m), Si (space group Fd-3m) and O₂ molecules.", "Magnetism: no moments survive from a start with parallel spins.", "Band gap (vdW-DF3-opt2): 5.52 eV, indirect, from the zone-boundary point k = (1, 0, 0) to Γ. The least direct gap is 5.64 eV, at Γ. Here k is in the reciprocal axes of the conventional cell."]}, "run_times": {"this_calculation": ["VASP, vdW-DF3-opt2 single point, 2 runs (20 atoms): 43 s (120 k-points) and 50 s (30 k-points, spin-polarised, light settings) on 32 vCPUs (AMD EPYC).", "The learned potential PET-OMat, finite-difference Hessian to precondition DFT's relaxation (20 atoms): 9 s on 4 vCPUs (AMD EPYC).", "VASP, vdW-DF3-opt2 relaxation (20 atoms, 30 k-points, 3 steps): 64 s on 32 vCPUs (AMD EPYC).", "VASP, vdW-DF3-opt2 single point with band energies (20 atoms, 48 k-points, bands at 115 k-points): 66 s on 32 vCPUs (AMD EPYC).", "Together these used 2.0 vCPU-hours."]}}